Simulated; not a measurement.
{"formula": "Cu4Au3Al", "space_group": "P4/mmm", "property": "electric field gradients and quadrupole couplings", "method": {"name": "r²SCAN", "program": "dft", "known_error": "These runs use's own PAW data, which differ from the ground state's."}, "notes": ["The gradients are for atoms at rest. Vzz is the tensor's principal value of largest size. A coupling is the size of eQVzz/h, for the isotope's tabulated quadrupole moment Q (Stone, IAEA, INDC(NDS)-0833, 2021). A site's number counts its element's sites in the structure's order.", "Spin–orbit coupling is left out, which can move the gradients at and beside Au. In our tests it moved some heavy elements' by next to nothing, and Bi's in Bi₂Se₃ by over half."], "caution": "Some of these results are doubtful; see the notes after them.", "structure": {"cell": {"a": 3.138, "c": 11.435}, "sites": [["Cu", "2g", 0, 0, 0.1286], ["Cu", "2g", 0, 0, 0.3888], ["Au", "1c", 0.5, 0.5, 0], ["Au", "2h", 0.5, 0.5, 0.2584], ["Al", "1d", 0.5, 0.5, 0.5]], "relaxed_in": "r²SCAN", "starting_structure": "a calculated one from the Alexandria database"}, "values": {"sites": {"Cu1": {"Vzz_1e21_V_per_m2": null}, "Cu2": {"Vzz_1e21_V_per_m2": -3.61, "asymmetry": 0.0, "isotope": "63Cu", "quadrupole_coupling_size_MHz": 19.2, "highest_NQR_line_MHz": 9.61}, "Au1": {"Vzz_1e21_V_per_m2": -4.98, "asymmetry": 0.0, "Vzz_axis": "along c (towards a neighbouring Au)", "isotope": "197Au", "quadrupole_coupling_size_MHz": 65.8, "highest_NQR_line_MHz": 32.9}, "Au2": {"Vzz_1e21_V_per_m2": -4.75, "asymmetry": 0.0, "Vzz_axis": "along c (along its bonds to Al and Au)", "isotope": "197Au", "quadrupole_coupling_size_MHz": 62.9, "highest_NQR_line_MHz": 31.4}, "Al": {"Vzz_1e21_V_per_m2": -0.34, "asymmetry": 0.0, "isotope": "27Al", "quadrupole_coupling_size_MHz": 1.22, "highest_NQR_line_MHz": 0.366}}}, "ground_state": {"method": "r²SCAN", "program": "dft", "energy_above_hull_meV_per_atom": 30, "magnetic_order": "none"}, "notes_on_the_results": {"notes": ["In 10²¹ V/m², Vzz comes out as +0.1 (asymmetry 0.00) at Cu1. That isn't given as a value, since it changes much with the k-points.", "By Löwdin's projections in the DFT code, Au1's d orbitals hold 9.77 electrons, and dxy + dx²−y² − (dxz + dyz)/2 − dz² is +0.01, with z along the axis of Vzz; Au2's d orbitals hold 9.74 electrons, and dxy + dx²−y² − (dxz + dyz)/2 − dz² is +0.04, with z along the axis of Vzz. These counts move charge from anions to cations, so they compare only between sites with like neighbours, and to about 0.03 electron. A positive imbalance makes Vzz more positive, but uneven p orbitals, which aren't counted, often outweigh it.", "The gradient at Au1 and Au2 is less sure than the known error says. Those of linear gold(I) were 11 to 38% too small, and those of square-planar gold(III) up to 1.9 mm/s off, most of all where the measured one is near zero.", "At Cu2 and Al, a coarser mesh of k-points may change the gradient by up to a quarter, or by 0.04 × 10²¹ V/m² where it is small.", "The remaining notes are on the crystal's structure and ground state.", "Another structure of this formula, one from Alexandria in space group Immm, lies 16 meV per atom below the crystal."]}, "run_times": {"this_property": ["r²SCAN single point with electric field gradients (8 atoms, 3,380 k-points): 25 s on 4 vCPUs (AMD EPYC).", "r²SCAN single point with electric field gradients on a coarser k-mesh as a check (8 atoms, 1,568 k-points): 31 s on 4 vCPUs (Intel Xeon).", "r²SCAN single point (8 atoms, 726 k-points): 22 s on 4 vCPUs (AMD EPYC).", "Together these used 5.2 vCPU-minutes."]}}